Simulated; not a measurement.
{"formula": "Sr2Ca2BiSbO", "space_group": "I4mm", "property": "electronic permittivity and Born charges", "method": {"name": "HSE06 perturbation theory, with the ions held, on the structure from r²SCAN+rVV10", "program": "dft", "known_error": "In our tests of HSE06 on 19 crystals without moments, the electronic permittivity was typically 2% from the measured one, and at worst 35% too low."}, "notes": ["The indices and the reflectance, at normal incidence, hold well below the gap and above the vibrations, and the polarisability is by Clausius and Mossotti's relation. A single permittivity is a mean over directions, and the single index and the reflectance follow from the mean electronic permittivity. The principal indices are listed lowest first, and the birefringence is their spread.", "Tensors have x along a and y in the plane of a and b, and a Born tensor is that of the atom at its site's listed position, with a row for each direction of the field. An element's sites are numbered in the structure's order.", "The structure's stability wasn't tested in HSE06.", "The values leave out spin–orbit coupling.", "The remaining notes are on the crystal's structure and ground state.", "Without spin–orbit coupling, the gap in r²SCAN+rVV10 of a compound of Pb, Bi or Po can be far wider than the real one, as it is in PbTe and Bi₂Te₃.", "With spin–orbit coupling a gap in r²SCAN+rVV10 is usually too narrow, so it needn't be nearer the real one than the gap without."], "caution": "Some of these results are doubtful; see the notes after them.", "structure": {"cell": {"a": 4.792, "c": 16.982}, "sites": [["Sr", "2a", 0, 0, 0], ["Sr", "2a", 0, 0, 0.3298], ["Ca", "4b", 0, 0.5, 0.1621], ["Bi", "2a", 0, 0, 0.798], ["Sb", "2a", 0, 0, 0.5299], ["O", "2a", 0, 0, 0.1606]], "relaxed_in": "r²SCAN+rVV10", "starting_structure": "a calculated one from the Open Quantum Materials Database"}, "values": {"electronic_permittivity": 7.62, "refractive_index": 2.76, "principal_refractive_indices": [2.687, 2.797, 2.797], "birefringence": 0.109, "reflectance_below_the_gap": 0.219, "electronic_polarisability_Å3_per_formula_unit": 32.0, "electronic_permittivity_tensor": [[7.82, 0, 0], [0, 7.82, 0], [0, 0, 7.22]], "born_charges_e": [{"site": "Sr1", "mean": 2.36, "tensor": [[2.42, 0, 0], [0, 2.42, 0], [0, 0, 2.23]]}, {"site": "Sr2", "mean": 2.3, "tensor": [[2.43, 0, 0], [0, 2.43, 0], [0, 0, 2.03]]}, {"site": "Ca", "mean": 2.23, "tensor": [[2.65, 0, 0], [0, 1.85, 0], [0, 0, 2.17]]}, {"site": "Bi", "mean": -2.84, "tensor": [[-2.91, 0, 0], [0, -2.91, 0], [0, 0, -2.68]]}, {"site": "Sb", "mean": -3.06, "tensor": [[-3.07, 0, 0], [0, -3.07, 0], [0, 0, -3.06]]}, {"site": "O", "mean": -3.21, "tensor": [[-3.38, 0, 0], [0, -3.38, 0], [0, 0, -2.86]]}]}, "ground_state": {"method": "r²SCAN+rVV10", "program": "dft", "energy_above_hull_meV_per_atom": 1, "magnetic_order": "none"}, "notes_on_the_results": {"notes": ["Those differ slightly, which adds to the error of any difference between the runs, and can by itself fail a check.", "The field's first k-mesh was too coarse, so HSE06's response is from a finer one.", "Where the gap without exact exchange is narrow or closed, as it is here, HSE06's electronic permittivity can be far off."]}, "run_times": {"this_property": ["HSE06 single point (7 atoms, 75 k-points): 15 s on 16 vCPUs (AMD EPYC).", "HSE06 DFPT permittivity and Born charges with their ground state (7 atoms, 75 k-points): 12 min on 32 vCPUs (AMD EPYC).", "r²SCAN DFPT permittivity and Born charges with their ground state (7 atoms, 75 k-points): 2.5 min on 4 vCPUs (Intel Xeon).", "r²SCAN DFPT permittivity and Born charges with their ground state (7 atoms, 147 k-points, 1,176-point k-mesh for the density and further k-points of its own for the field's response): 71 s on 16 vCPUs (AMD EPYC).", "HSE06 DFPT permittivity and Born charges with their ground state (7 atoms, 243 k-points, further k-points of its own for the field's response): 5.5 min on 32 vCPUs (AMD EPYC).", "Together these used 10 vCPU-hours."]}}